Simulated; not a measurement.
{"formula": "C14H13F2N3O2S", "space_group": "P-1", "property": "spin–orbit splittings at the band edges", "method": {"name": "r²SCAN with spin–orbit coupling", "program": "dft", "known_error": "In our tests on 11 semiconductors with no atom heavier than tellurium, r²SCAN's split-off energies were typically 5% under the measured ones (in Carrier and Wei, arXiv:cond-mat/0403409), while its gaps are usually too narrow, and its spin splittings have had only one test against measurement (Sakano et al., arXiv:1205.3005)."}, "notes": ["The bands, and so the gap, were made self-consistent with spin–orbit coupling, with no atom moved.", "The crystal has an inversion, which with time reversal keeps every level twofold, so no band's spins are split.", "Coordinates of k are in the reciprocal axes of the conventional cell.", "The remaining notes are on the crystal's structure and ground state.", "In a crystal of molecules, the gap in r²SCAN+rVV10 was typically 35 to 45% narrower than by G₀W₀ in our tests."], "values": {"r²SCAN_gap_without_the_coupling_eV": 2.11, "r²SCAN_gap_with_the_coupling_eV": 2.11, "valence_top_at": "zone-boundary point k = (0.5, −0.5, 0)", "conduction_bottom_at": "zone-boundary point k = (0, 0.5, −0.5)", "valence_spin_splitting_meV": 0, "valence_spin_splitting_coefficient_α_eV_Å": 0, "conduction_spin_splitting_meV": 0, "conduction_spin_splitting_coefficient_α_eV_Å": 0}, "structure": {"cell": {"a": 7.52, "b": 8.979, "c": 10.077, "alpha": 95.86, "beta": 99.6, "gamma": 95.44}, "sites": [["C", "2i", 0.0176, 0.1845, 0.4431], ["C", "2i", 0.032, 0.6114, 0.3413], ["C", "2i", 0.1273, 0.4034, 0.607], ["C", "2i", 0.1417, 0.8337, 0.5046], ["C", "2i", 0.1511, 0.3024, 0.4988], ["C", "2i", 0.1649, 0.73, 0.3981], ["C", "2i", 0.1779, 0.7894, 0.9421], ["C", "2i", 0.2237, 0.7284, 0.0599], ["C", "2i", 0.2588, 0.2252, 0.8887], ["C", "2i", 0.2884, 0.0287, 0.0361], ["C", "2i", 0.3058, 0.8258, 0.1775], ["C", "2i", 0.3344, 0.9816, 0.1692], ["C", "2i", 0.364, 0.2905, 0.1347], ["C", "2i", 0.4783, 0.2349, 0.2534], ["H", "2i", 0.0366, 0.1072, 0.3581], ["H", "2i", 0.0544, 0.5321, 0.2592], ["H", "2i", 0.1121, 0.2321, 0.8763], ["H", "2i", 0.2321, 0.495, 0.6496], ["H", "2i", 0.2459, 0.9263, 0.5458], ["H", "2i", 0.2364, 0.3223, 0.1623], ["H", "2i", 0.2749, 0.316, 0.4579], ["H", "2i", 0.283, 0.147, 0.8053], ["H", "2i", 0.3278, 0.3363, 0.8838], ["H", "2i", 0.3833, 0.7723, 0.765], ["H", "2i", 0.4357, 0.3911, 0.1077], ["H", "2i", 0.4409, 0.0542, 0.367], ["H", "2i", 0.4856, 0.3142, 0.3442], ["O", "2i", 0.418, 0.5994, 0.2995], ["O", "2i", 0.4955, 0.8573, 0.4218], ["N", "2i", 0.2084, 0.9331, 0.929], ["N", "2i", 0.3293, 0.1759, 0.0177], ["N", "2i", 0.3959, 0.0892, 0.2764], ["S", "2i", 0.3658, 0.7476, 0.3305], ["F", "2i", 0.0947, 0.698, 0.8297], ["F", "2i", 0.1854, 0.5795, 0.0618]], "relaxed_in": "r²SCAN+rVV10", "starting_structure": "a measured one from the Crystallography Open Database"}, "ground_state": {"method": "r²SCAN+rVV10", "program": "dft", "energy_above_hull_meV_per_atom": 312, "magnetic_order": "none"}, "notes_on_the_results": {"notes": ["Without the coupling, neither edge is a threefold level that lies clear of the other bands, so no split-off energy is given."]}, "run_times": {"this_property": ["r²SCAN single point, 2 runs (70 atoms): 12 s (18 k-points) and 36 s (72 k-points) on 16 vCPUs (Intel Xeon).", "r²SCAN single point with band energies, 3 runs (70 atoms, 18 k-points): from 32 s (bands at 30 k-points) to 57 s (bands at 96 k-points) on 16 vCPUs (Intel Xeon), summing to 2.2 min.", "r²SCAN+SOC single point with band energies (70 atoms, 18 k-points, with a search for the band edges over many further k-points): 55 s on 16 vCPUs (Intel Xeon).", "Together these used 62 vCPU-minutes."]}}